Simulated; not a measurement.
{"formula": "Mg2InSbN4", "space_group": "Pmn2_1", "property": "point defect", "of": {"defect": "Mg vacancy"}, "method": {"name": "r²SCAN supercell at one k-point, searched from several starting structures in PBEsol, corrected for its size, and set against HSE06's band edges", "program": "VASP 6.6.1, with our DFT code for the band edges and the permittivity, and pydefect 0.10.1 for the correction", "known_error": "This sort of defect wasn't checked systematically, but donors' levels deeper than 0.1 eV were 0.4 eV from measured ones on average, and anion vacancies' 0.6 eV, and localised holes were up to 0.8 eV too deep; formation energies were 0.5 eV off for Schottky and Frenkel pairs, nearly all in halides, and a like calculation of neutral oxygen vacancies was 0.8 eV off."}, "notes": ["Charges from +4 to −2 were calculated, in a supercell of 64 atoms whose images lie 10.6 Å apart. There, at one mean-value k-point, away from Γ, VASP relaxed 54 defect structures with PBEsol, and then, with r²SCAN, the best at each charge that the defect held. A relaxation stops, often at its first step in the second functional, once it is predicted to gain under 4 meV more in the first or 8 meV in the second, and that gain is counted. One that runs out of steps may have up to 50 meV left. The size correction (after Kumagai and Oba) uses a static permittivity of 8.4 to 10.4 by axis.", "At a charge of 0 or above, the vacancy's holes can bond the anions around it in many ways. So further starting structures brought those anions together, or moved one towards the empty site. The most promising new structures, if any, were also relaxed in r²SCAN, and count where it finds them clearly lower. A still lower one isn't ruled out.", "The remaining notes are on the crystal's structure and ground state.", "The gap in r²SCAN is typically 20 to 30% too narrow, by our tests."], "caution": "Some of these results are doubtful; see the notes after them.", "structure": {"cell": {"a": 6.831, "b": 5.943, "c": 5.486}, "sites": [["Mg", "4b", 0.2492, 0.167, 0], ["In", "2a", 0, 0.3351, 0.4989], ["Sb", "2a", 0, 0.6701, 0.9952], ["N", "2a", 0, 0.349, 0.1022], ["N", "2a", 0, 0.6779, 0.632], ["N", "4b", 0.2355, 0.8337, 0.1177]], "relaxed_in": "r²SCAN", "starting_structure": "a calculated one from the Alexandria database"}, "values": {"host_band_gap_eV": 2.24, "stable_charges": [3, 2, 0, -2], "further_charges_may_be_stable": true, "transition_levels": [{"charges": "+3/+2", "above_valence_band_eV": null, "below_conduction_band_eV": null}, {"charges": "+2/0", "above_valence_band_eV": 1.23, "below_conduction_band_eV": 1.01}, {"charges": "0/-2", "above_valence_band_eV": 1.79, "below_conduction_band_eV": 0.45}], "formation_energy_with_fermi_level_at_valence_band_top_eV": {"+4": 2.48, "+3": null, "+2": 2.78, "+1": 4.13, "0": 5.24, "-2": 8.82}, "formation_energy_with_fermi_level_in_mid_gap_eV": 5.02, "growth_for_these_energies": {"chemical_potentials_from_elements_at_0_K_eV": {"Mg": -1.54}, "in_equilibrium_with": ["solid Mg₃N₂ from the Materials Project"]}, "unpaired_electrons": {"+3": null, "+2": 0, "0": 0, "-2": 0}, "capture_of_a_carrier": {"charge_before": 1, "captures": "electron", "zero_phonon_line_eV": 1.14, "relaxation_energy_eV": 0.85, "mean_phonon_energy_meV": null, "huang_rhys_factor": null, "classical_barrier_to_nonradiative_capture_eV": null, "emission_peak_if_radiative_eV": null, "emission_width_at_300_K_eV": null}}, "ground_state": {"method": "r²SCAN", "program": "our DFT code", "energy_above_hull_meV_per_atom": 7, "magnetic_order": "none"}, "notes_on_the_results": {"notes": ["Aligned by the mean electrostatic potential, HSE06's valence-band top lies 0.54 eV below r²SCAN's, and its conduction-band bottom 0.16 eV above r²SCAN's, whose gap is 1.55 eV with the supercell's settings. These values leave out spin–orbit coupling, which hardly changes the ground state's gap. Unless it is said below, a deep level stays put while those edges move, so its depth changes by that edge's shift.", "The level (+2/0) takes more than one electron at once (negative U), and there the charge +1 lies 0.12 eV higher. The level (0/−2) takes more than one electron at once, but there the charge −1 lies 0.01 eV higher with its hole self-trapped (and its self-interaction taken out), so near that a negative U isn't shown.", "At a charge of −2, its 4 nearest N (at first 2.09 Å away) move about 0.2 Å outwards. At a charge of 0, one N atom nearby moves 1.5 Å towards the site, and then has 1 N at 1.13 Å, while one other N atom moves 1.4 Å towards the site. At a charge of +2, one N atom nearby moves 2.5 Å, into the empty site, and then has 2 N at 1.26 to 1.38 Å, while one other N atom moves 2.1 Å towards the site, and 4 atoms have between them formed 3 N–N bonds of 1.26 to 1.42 Å. At a charge of +3, with one unpaired electron and 53% of the atoms' spin on two N and one Sb, one N atom nearby moves 2.6 Å, into the empty site, and then has 2 N at 1.29 to 1.38 Å, while one other N atom moves 2.0 Å towards the site, and 4 atoms have between them formed 3 N–N bonds of 1.29 to 1.42 Å.", "At a charge of +4 it or the atoms near it can rearrange, but the best such structure that was found misses being stable by 0.01 eV where it comes nearest: one N atom nearby moves 2.8 Å, into the empty site, and then has 3 N at 1.36 to 1.40 Å.", "By these energies the crystal can't form from N₂ at 1000 K and 1 bar (−1.03 eV for N), so, of the growths that its competing phases allow, the one that needs the least of that gas is taken, whether or not it is the best. These energies put the crystal 1 meV per atom above its competing phases of other formulas, which is within the functional's error, so it is taken as level with them, which narrows the chemical potentials' range or fixes them.", "The energy for the charge of −1 is that of a trapped hole, with its self-interaction taken out.", "At a charge of +1 the defect can capture an electron from the conduction-band bottom, which frees 1.14 eV. The atoms then rearrange, by 14.6 amu^½ Å in mass-weighted distance, and give 0.85 eV to phonons, so the emission peaks at 0.29 eV. Of that relaxation, 0.13 eV is the correction for the cell's size, mostly for the ions' polarisation beyond it. The motion and its forces are only those within the cell. An atom moves by 1.5 Å or more, so that distance is too long if a like site lies nearer. By the forces that set off that motion, the phonons' mean energy is 39 meV, and so the Huang–Rhys factor is 22. That makes the band 0.43 eV wide at half its height in the cold, and 0.54 eV at 300 K. The two states' parabolas cross 0.02 eV up, which is the classical barrier to capture without light. Any error in HSE06's gap passes into these energies. This capture is at the level (+1/0), 1.11 eV above the valence-band top and 1.14 eV below the conduction-band bottom. That isn't among the levels above, since the state at a charge of +1 misses being stable by 0.12 eV where it comes nearest. In that state, with one unpaired electron and 66% of the atoms' spin on three N and one Sb, one N atom nearby moves 2.5 Å, into the empty site, and then has 2 N at 1.27 to 1.38 Å. One pair of parabolas doesn't describe so long a move, so the phonons' energy, the Huang–Rhys factor and the barrier can't be trusted. By these energies so much of what the capture frees goes to phonons that it would hardly give light, so its peak and width are only for information. In our tests in GaN, this method's emission peaks were 0.15 to 0.9 eV too low.", "With the Fermi level at the valence-band top, In on Mg's site and a distant vacancy of In together cost 1.4 eV less, so there this vacancy may turn into such a pair.", "With the Fermi level at the valence-band top, the formation energy is 7.04 eV at a charge of −1. By these runs that charge is never stable.", "The size correction reaches 2.6 eV, so the energy at a charge of +4 is less sure. The level (+3/+2) lies inside r²SCAN's own valence band, and would leave the gap if it moved with that edge to HSE06's. Only the nearest neighbours are listed, so longer bonds may be left out.", "At some charges this defect may be lower with a carrier that traps itself beside it, since such a trap wasn't sought at every charge. So the values that this is likeliest to change aren't given, and the others are for the structures that were found."]}, "run_times": {"this_property": ["Our DFT code, r²SCAN single point (16 atoms, 48 k-points): 11 s on 4 vCPUs (AMD EPYC).", "Our DFT code, HSE06 single point (16 atoms, 54 k-points): 61 s on 16 vCPUs (AMD EPYC).", "Our DFT code, r²SCAN single point with band energies (16 atoms, 108 k-points, bands at 4 k-points): 18 s on 4 vCPUs (AMD EPYC).", "Our DFT code, r²SCAN DFPT Γ-point phonons, permittivity and Born charges with their ground state (16 atoms, 72 k-points, 336-point k-mesh for the density and further k-points of its own for the field's response): 2.9 min on 16 vCPUs (AMD EPYC).", "pydefect, finite-size charge corrections, 59 runs: 2 to 5 s each on 4 vCPUs, summing to 2.7 min.", "Its runs, timed or not, include those on the perfect crystal, and any on an element, but not those behind its hull of competing phases."]}}